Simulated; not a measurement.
{"formula": "V6Si5", "space_group": "Ibam", "property": "surface energy and work function", "of": {"face": "(0 1 0)", "terminations": ["Si, with VSi at 1.02 Å beneath it as cut", "VSi, with V at 1.25 Å beneath it as cut"]}, "method": {"name": "r²SCAN on a slab", "program": "dft", "known_error": "In our r²SCAN tests on four faces of Fe and Ni, work functions were 0.25 to 1.0 eV too low, and Fe's mean surface energy matched measurement; other magnets' are untested."}, "notes": ["The slab was started in the crystal's magnetic order, and no other was tried at the face.", "The surface stress is rough: in our test on one face of a metal, it went from 0.8 to 1.9 N/m with the mesh and the thickness.", "The moments are sizes, for each element's outermost atoms, however deep those lie. Each is within a sphere whose radius is about 0.4 of its atom's shortest bond, so a change in that bond at the face changes the value by that alone.", "The cut breaks 33.5 V–Si (2.35 to 2.71 Å), 11.2 V–V (3.17 Å) and 5.6 Si–Si (2.42 Å) bonds per nm², for the two new faces together.", "The slab's two sides differ, so its energy and stress are their means, and any pair of numbers is in the order of the terminations.", "The slab is bare and stoichiometric. A learned potential (PET-OMat) chose its cut and starting positions, from which r²SCAN relaxed it, with its middle held. A reconstruction may have been missed, and no other thickness was tried.", "The remaining notes are on the crystal's structure and ground state.", "r²SCAN can give a metal moments that are too large, or that the real one lacks, and can choose the wrong order."], "structure": {"cell": {"a": 7.461, "b": 15.864, "c": 4.806}, "sites": [["V", "8g", 0, 0.3107, 0.25], ["V", "8j", 0.1161, 0.1429, 0], ["V", "8j", 0.2466, 0.4349, 0], ["Si", "4a", 0, 0, 0.25], ["Si", "8j", 0.0898, 0.5635, 0], ["Si", "8j", 0.2013, 0.7862, 0]], "relaxed_in": "r²SCAN", "starting_structure": "a measured one from the Crystallography Open Database", "slab": {"atoms": 44, "thickness_A": 15.9, "surface_cell": {"a": 4.81, "b": 7.46, "gamma": 90.0}}}, "values": {"mean_surface_energy_J_per_m2": 2.14, "work_function_eV": [4.79, 4.19], "mean_tensile_surface_stress_averaged_over_directions_N_per_m": 3.0, "outer_atoms_move_out_from_slab_middle_A": [{"Si": -0.33}, {"V": 0.01, "Si": 0.16}], "moment_within_spheres_of_topmost_atoms_μB": [{"V": 0.92}, {"V": 1.87}], "their_moment_within_spheres_in_the_crystal_μB": [{"V": 0.25}, {"V": 0.25}]}, "ground_state": {"method": "r²SCAN", "program": "dft", "energy_above_hull_meV_per_atom": 6, "magnetic_order": "ferrimagnetic"}, "notes_on_the_results": {"notes": ["Another cut of this face gives 2.12 J/m²."]}, "run_times": {"this_property": ["The learned potential PET-OMat, first guess at the structure, which DFT may not use (22 atoms): 8 s on 4 vCPUs (AMD EPYC).", "The learned potential PET-OMat, screening and relaxations of candidate slabs, 4 runs: from 36 s (at most 96 atoms, 1 face) to 3.0 min (at most 96 atoms, 12 faces) on 16 vCPUs (Intel Xeon), summing to 6.6 min.", "r²SCAN relaxation in a fixed cell, 2 runs (spin-polarised, cell with vacuum): 8.2 min (44 atoms, 40 k-points, 4 steps) and 28 min (88 atoms, 24 k-points, 5 steps) on 16 vCPUs (AMD EPYC).", "r²SCAN relaxation in a fixed cell, 2 runs (spin-polarised, cell with vacuum): 50 min (44 atoms, 32 k-points, 5 steps) and 1.9 h (66 atoms, 20 k-points, 7 steps) on 32 vCPUs.", "r²SCAN single point, 6 runs (spin-polarised): from 4.4 min (22 atoms, 720 k-points) to 32 min (66 atoms, 48 k-points, cell with vacuum) on 16 vCPUs, summing to 72 min.", "r²SCAN single point, 2 runs (spin-polarised): 16 min (88 atoms, 48 k-points, cell with vacuum) and 17 min (44 atoms, 432 k-points) on 32 vCPUs.", "r²SCAN relaxation in a fixed cell, with its SCF unconverged, 2 runs (spin-polarised, cell with vacuum): 11 min (44 atoms, 32 k-points) and 14 min (66 atoms, 20 k-points) on 16 vCPUs (AMD EPYC).", "Together these used 141 vCPU-hours.", "These runs were for 4 cuts of its faces together."]}}